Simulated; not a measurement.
{"formula": "PtSO4", "space_group": "C2/c", "property": "electric field gradients and quadrupole couplings", "method": {"name": "r²SCAN", "program": "dft", "known_error": "In our tests on 74 crystals, 83 quadrupole couplings of various elements lay typically 10% from the measured ones, and within 25% four times in five, though small ones can be far off."}, "notes": ["The gradients are for atoms at rest. Vzz is the tensor's principal value of largest size. A coupling is the size of eQVzz/h, for the isotope's tabulated quadrupole moment Q (Stone, IAEA, INDC(NDS)-0833, 2021). A site's number counts its element's sites in the structure's order.", "Spin–orbit coupling is left out, which can move the gradients at and beside Pt. In our tests it moved some heavy elements' by next to nothing, and Bi's in Bi₂Se₃ by over half.", "The remaining notes are on the crystal's structure and ground state.", "In our tests on compounds of Rh, Ir, Pd, Pt or Au with oxygen or a halogen, the gap in r²SCAN was typically 30 to 50% narrower than HSE06's, which may itself be too wide.", "With spin–orbit coupling a gap in r²SCAN is usually too narrow, so it needn't be nearer the real one than the gap without."], "caution": "The crystal's structure or ground state is in some doubt; see the notes after the results.", "structure": {"cell": {"a": 6.806, "b": 7.09, "c": 7.468, "beta": 107.97}, "sites": [["Pt", "4c", 0.25, 0.25, 0], ["S", "4e", 0, 0.073, 0.25], ["O", "8f", 0.0041, 0.1915, 0.0873], ["O", "8f", 0.1921, 0.0419, 0.8054]], "relaxed_in": "r²SCAN", "starting_structure": "a calculated one, made by putting other elements into a structure from the Materials Project or the Crystallography Open Database and relaxing it with the learned potential PET-OMat"}, "values": {"sites": {"Pt": {"Vzz_1e21_V_per_m2": null}, "S": {"Vzz_1e21_V_per_m2": 0.94, "asymmetry": 0.04, "isotope": "33S", "quadrupole_coupling_size_MHz": 1.58, "highest_NQR_line_MHz": 0.788}, "O1": {"Vzz_1e21_V_per_m2": 15.3, "asymmetry": 0.52, "Vzz_axis": "at 12° to its shortest bond (to S)", "isotope": "17O", "quadrupole_coupling_size_MHz": 9.45, "highest_NQR_line_MHz": 2.71}, "O2": {"Vzz_1e21_V_per_m2": 14.5, "asymmetry": 0.52, "Vzz_axis": "at 14° to its shortest bond (to S)", "isotope": "17O", "quadrupole_coupling_size_MHz": 8.98, "highest_NQR_line_MHz": 2.57}}}, "ground_state": {"method": "r²SCAN", "program": "dft", "energy_above_hull_meV_per_atom": 25, "magnetic_order": "none"}, "notes_on_the_results": {"notes": ["In 10²¹ V/m², Vzz comes out as −30.3 (asymmetry 0.13) at Pt. That isn't given as a value, since it's what is left of large parts that cancel, on which our codes have disagreed.", "By Löwdin's projections, O1's p orbital along the axis of Vzz holds 1.41 electrons, and the two across it 1.77 each on average; O2's p orbital along the axis of Vzz holds 1.42 electrons, and the two across it 1.76 each on average. These counts move charge from anions to cations, so they compare only between sites with like neighbours, and to about 0.03 electron. In our tests such counts followed large changes of a gradient, but not always those of about 10%.", "The remaining notes are on the crystal's structure and ground state.", "The crystal lies 25 meV per atom above another structure of this formula, one from OQMD in space group P4_2/m."]}, "run_times": {"this_property": ["r²SCAN single point with electric field gradients (12 atoms, 240 k-points): 16 s on 4 vCPUs (AMD EPYC).", "r²SCAN single point (12 atoms, 240 k-points): 16 s on 4 vCPUs (AMD EPYC).", "Together these used 2.1 vCPU-minutes."]}}